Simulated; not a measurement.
{"material": "amorphous Si oxynitride with 51% N", "nominal_atomic_percent": {"N": 31.34, "O": 30.11, "Si": 38.56}, "how_its_cells_were_made": "The learned potential PET-MAD-S 1.6 cooled 6 melts of about 98 atoms (starting temperature 3900 to 4500 K) at 85 to 99 K/ps, with its pressure corrected to DFT's, to 45% of their starting temperature, and then to 300 K in a few ps. VASP, in r²SCAN+rVV10 without spin, then relaxed each glass's atoms and volume at 0 K. Springs kept the hot anions from pairing. So fast a quench leaves more disorder than a real glass has, and the composition may really crystallise or unmix.", "cell": "Number 2 of 6. One cell's values scatter about the glass's.", "atoms_in_the_cell": {"N": 30, "O": 29, "Si": 37}, "structure": {"method": "A learned potential's quench, last relaxed in r²SCAN+rVV10 by our DFT code.", "cubic_cell_side_angstrom": 10.715, "positions_angstrom": {"N": [[0.96, 7.47, 0.91], [1.15, 1.79, 7.02], [3.43, 8.79, 1.68], [9.31, 1.4, 8.16], [7.24, 3.32, 1.4], [0.48, 3.65, 5.09], [8.84, 3.51, 6.58], [7.27, 6.02, 5.35], [0.04, 9.88, 7.2], [9.75, 1.8, 1.73], [1.49, 8.57, 3.51], [7.19, 5.68, 2.94], [9.32, 1.22, 5.58], [1.13, 4.78, 0.17], [8.74, 3.6, 3.81], [3.58, 2.22, 8.37], [4.85, 9.98, 3.73], [2.13, 6.1, 4.5], [9.44, 3.74, 9.46], [6.51, 1.9, 7.32], [7.83, 0.04, 3.35], [3.81, 0.16, 10.36], [3.15, 8.92, 5.65], [4.64, 7.04, 3.65], [4.38, 5.17, 8.59], [4.88, 2.83, 0.05], [5.33, 10.08, 7.1], [0.63, 1.6, 10.14], [9.18, 4.79, 1.31], [1.57, 0.06, 1.56]], "O": [[2.25, 6.76, 9.29], [6.89, 0.94, 10.6], [4.62, 7.17, 10.44], [9.88, 5.95, 4.41], [2.77, 10.32, 7.88], [9.15, 7.58, 6.84], [6.04, 8.25, 1.85], [2.7, 3.97, 6.69], [10.28, 10.43, 3.02], [1.79, 2.66, 1.71], [4.06, 7.87, 8.0], [6.68, 8.81, 10.3], [5.71, 1.23, 2.15], [10.25, 6.25, 9.76], [6.72, 7.8, 7.4], [7.58, 9.99, 6.01], [4.81, 4.78, 4.38], [0.8, 7.59, 6.05], [7.74, 10.07, 8.62], [2.11, 0.31, 4.18], [0.3, 4.58, 7.56], [8.22, 5.6, 7.96], [3.77, 0.96, 5.95], [5.99, 1.26, 4.84], [0.68, 4.72, 2.74], [3.17, 4.97, 2.23], [6.91, 6.18, 0.32], [9.64, 9.13, 4.89], [8.72, 10.14, 0.69]], "Si": [[8.66, 10.42, 4.87], [1.14, 10.21, 3.14], [8.85, 3.23, 2.09], [1.78, 4.29, 1.65], [6.13, 0.44, 3.46], [3.49, 10.36, 4.77], [3.82, 9.22, 7.24], [1.09, 6.45, 10.34], [1.14, 3.51, 6.64], [5.98, 5.96, 4.15], [9.03, 0.23, 2.08], [7.8, 6.72, 6.86], [1.98, 7.79, 5.0], [6.15, 2.13, 0.84], [7.45, 5.06, 1.36], [3.69, 3.89, 7.98], [0.61, 5.17, 4.26], [4.75, 8.51, 2.78], [10.1, 4.84, 10.61], [10.44, 0.72, 7.03], [8.38, 5.32, 4.15], [3.01, 10.23, 0.86], [9.58, 2.95, 5.12], [9.38, 4.48, 7.88], [1.95, 7.99, 2.0], [8.11, 2.04, 7.08], [7.51, 10.2, 10.24], [5.57, 0.93, 6.39], [6.89, 9.42, 7.39], [0.75, 1.58, 1.06], [10.03, 2.17, 9.42], [10.27, 8.6, 6.32], [3.86, 6.66, 9.08], [2.67, 1.12, 7.37], [3.59, 5.64, 3.68], [6.05, 7.56, 0.36], [4.1, 1.71, 9.93]]}}, "density": {"method": "The volume that VASP's r²SCAN+rVV10 gave after the learned potential's quench.", "known_error": "It was 4% from the measured density (root mean square) in 45 oxide glasses and dense films.", "g_per_cm3": 2.6}, "thermal_conductivity": {"method": "Calculated by the harmonic theory of Allen and Feldman, in r²SCAN+rVV10 without spin, by our plane-wave PAW DFT code. That relaxed the cell's atoms again at its volume, to 0.003 eV/Å, and found its force constants by perturbation theory, at 500 eV and Γ. They were interpolated to 4×4×4 wavevectors, with the long-ranged forces of the Born charges. A mode's diffusivity sums its couplings to the others by the heat flux, and we gave that sum's delta function a Gaussian's standard deviation of 1.7 meV, which is four spacings of the lower half of the modes. The modes have Bose–Einstein statistics, and the structure is frozen at every temperature. Anharmonicity, the long free paths of sound waves, any electrons' heat and a film's interfaces are left out.", "known_error": "It usually reads low, and it failed its check on films. For about 55 bulk oxide glasses at room temperature, it gave a median 0.8 of the measured value, and 0.65 to 1.1 for eight in ten. About a quarter of those were measured as diffusivities, which we multiplied by our own heat capacities. For 19 oxide and nitride films the median was 0.8 too, but that range was 0.5 to 1.6, and it predicted the changes between one laboratory's films no better than assuming none. In–Zn and In–Ga–Zn oxides read 0.45 to 0.75, and no oxide of Hf or Zr could be checked. Other temperatures are nearly unchecked, and the cold values can be much lower still, as Si₃N₄'s was at 100 K.", "cautions": ["Some of these results are doubtful; see the notes after them."], "at_300_k_w_per_m_k": 1.03, "along_x_y_and_z_at_300_k_w_per_m_k": [1.09, 1.02, 0.984], "by_temperature_w_per_m_k": {"100 K": 0.43, "150 K": 0.653, "200 K": 0.817, "250 K": 0.939, "300 K": 1.03, "400 K": 1.15, "500 K": 1.23, "600 K": 1.28}, "notes_on_the_results": {"cautions": ["In this cell, the Bragg reflections are near or over our limit for a glass, so there may be some crystalline order."]}}, "dielectric_response": {"method": "Perturbation theory in r²SCAN+rVV10 by our DFT code, on a shifted 2×2×2 mesh, with the ions' part from the harmonic modes at Γ. One soft mode can dominate that part in a cell.", "known_error": "These weren't themselves checked against measurements. In 356 oxide cells both constants were a median 2% above those of a method in VASP, whose static constant erred by about 25% against measured oxides. That one was 1.6 to 1.8 times too high for five of nine films with much La or Zr, and only 0.4 to 0.6 of the four highest measured constants, those of Nb₂O₅, SrTa₂O₆, LaLuO₃ and a bismuth borate.", "electronic_dielectric_constant": 3.07, "static_dielectric_constant": 5.95, "mean_born_charges_e": {"N": -2.11, "O": -1.82, "Si": 3.14}}, "run_times": ["r²SCAN+rVV10 relaxation, perturbation theory with a field and Allen–Feldman sums in our DFT code (96 atoms): 392 s on 16 vCPUs (AMD EPYC)."]}